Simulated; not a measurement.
{"formula": "BaSi2O5", "space_group": "Pnma", "property": "point defect", "of": {"defect": "K on Ba's site"}, "method": {"name": "HSE06 supercell at one k-point, with the atoms held where r²SCAN left them after a search in PBEsol, and corrected for its size", "program": "VASP 6.6.1, with our DFT code for the band gap and the permittivities, and pydefect 0.10.1 for the correction", "known_error": "Only two deep acceptors' levels were checked, which were 0.06 and 0.13 eV deeper than measured; it binds localised holes less deeply than our study in r²SCAN, by up to 2 eV in the widest gaps."}, "notes": ["Charges from +1 to −1 were calculated, in a supercell of 128 atoms whose images lie 12.0 Å apart. There, at one mean-value k-point, away from Γ, VASP relaxed six defect structures with PBEsol, and then, with r²SCAN, the best at each charge that the defect held. A relaxation stops, often at its first step in the second functional, once it is predicted to gain under 4 meV more in the first or 8 meV in the second, and that gain is counted. One that runs out of steps may have up to 50 meV left. The size correction (after Kumagai and Oba) uses a static permittivity of 6.4 to 8.4 by axis.", "Only the nearest neighbours are listed, so longer bonds may be left out.", "The remaining notes are on the crystal's structure and ground state.", "The gap in r²SCAN is typically 20 to 30% too narrow, by our tests."], "caution": "Some of these results are doubtful; see the notes after them.", "values": {"host_band_gap_eV": 6.6, "stable_charges": [0, -1], "further_charges_may_be_stable": true, "transition_levels": [{"charges": "0/-1", "above_valence_band_eV": 0.79, "below_conduction_band_eV": 5.81}]}, "structure": {"cell": {"a": 13.56, "b": 7.699, "c": 4.632}, "sites": [["Ba", "4c", 0.0437, 0.25, 0.2155], ["Si", "8d", 0.1834, 0.5481, 0.6378], ["O", "4c", 0.3383, 0.25, 0.0446], ["O", "8d", 0.0865, 0.0374, 0.7618], ["O", "8d", 0.219, 0.0541, 0.3458]], "relaxed_in": "r²SCAN", "starting_structure": "a measured one from the Crystallography Open Database"}, "ground_state": {"method": "r²SCAN", "program": "our DFT code", "energy_above_hull_meV_per_atom": 0, "magnetic_order": "none"}, "notes_on_the_results": {"notes": ["VASP then ran HSE06 on two of the defect's structures and on the perfect cell, with the atoms held. Those are the states that were stable in r²SCAN or might become so, and the hybrid hasn't tested any other charge. The valence-band top is the perfect cell's highest level, moved by r²SCAN's step from its k-point to the true top, and the gap of 6.6 eV is HSE06's by our DFT code.", "As the Fermi level rises through the gap, the defect's charge goes from 0 to −1. (0/−1) lies 0.79 eV above the valence-band top and 5.81 eV below the conduction-band bottom. No positive state was found to be stable in the gap (but no starting structure put a second hole into the first one's distortion).", "Counting from the valence-band top, the study from r²SCAN's energies, in the same gap, has (0/−1) at 1.82 eV. That study's energy at a charge of 0 isn't plain r²SCAN's, whose self-interaction tends to spread a carrier. The trapped hole's energy is taken from its orbital, as calculated in the same structure without that carrier.", "At a charge of −1, it has 9 O at 2.78 to 3.30 Å, where Ba had 9 O at 2.73 to 3.07 Å. At a charge of 0, with one unpaired electron and 80% of the atoms' spin on one O, it has 8 O at 2.70 to 3.19 Å, where Ba had 9 O at 2.73 to 3.07 Å (of which 1 O is now 3.30 Å away).", "With self-interaction taken out, the study in r²SCAN traps a hole 1.82 eV from the valence-band top, at a charge of 0. Methods can differ by half an eV or more on such a carrier, even on one structure.", "HSE06 often makes so wide a gap too narrow, by a few tenths of an eV or, in the widest, by over 2 eV, so levels may lie further from one edge or both than is given, and one just inside the true gap may be missed."]}, "run_times": {"this_property": ["Our DFT code, r²SCAN single point (32 atoms, 24 k-points): 16 s on 4 vCPUs (AMD EPYC).", "Our DFT code, HSE06 single point with band energies (32 atoms, 18 k-points, bands at 1 k-point): 2.4 min on 16 vCPUs (AMD EPYC).", "Our DFT code, r²SCAN single point with band energies (32 atoms, 48 k-points, bands at 4 k-points): 11 s on 16 vCPUs (AMD EPYC).", "Our DFT code, r²SCAN DFPT Γ-point phonons, permittivity and Born charges with their ground state (32 atoms, 24 k-points, further k-points of its own for the field's response): 73 s on 16 vCPUs (AMD EPYC).", "pydefect, finite-size charge corrections, 15 runs: 2 to 4 s each on 4 vCPUs, summing to 45 s.", "Its runs, timed or not, include those on the perfect crystal, and the semilocal search for the defect's structures."]}}